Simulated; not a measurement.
{"formula": "C30H24CuN6O10S2", "space_group": "P-1", "property": "effective masses", "method": {"name": "r²SCAN+rVV10 without spin–orbit coupling or phonons, as the bare bands' conductivity masses, averaged over each edge's carriers at 300 K", "program": "The DFT code and BoltzTraP2 26.3.1"}, "notes": ["A carrier's mass is the harmonic mean over directions.", "The distance to the next band is the least at one k-point, among the states within 0.1 eV of the edge.", "A density-of-states mass is that of one band with both spins which would hold as many carriers.", "The moments are held in their order, which a real crystal may have lost at 300 K. Another order, even of nearly the same energy, can halve or double a heavy mass.", "Values are capped at 50 mₑ. A heavier mass is only rough, and the interpolation's noise can make it far too light.", "Coordinates of k are in the reciprocal axes of the conventional cell.", "The remaining notes are on the crystal's structure and ground state.", "Without a U, the gap in r²SCAN+rVV10 of a compound with moments on an open d shell can be several times too narrow.", "r²SCAN+rVV10 can choose the wrong magnetic order, or give one to a crystal that really has none."], "caution": "Some of these results are doubtful; see the notes after them.", "values": {"electron_mass_mₑ": "over 50", "electron_masses_by_direction_mₑ": {"at 10° from a": 36, "at 11° from [1−11]": "over 50", "at 13° from [011]": "over 50"}, "electron_density_of_states_mass_mₑ": 15, "effective_density_of_conduction_states_at_300_K_per_cm3": 1.4e+21, "conduction_bottom_at": "zone-boundary point k = (0, 0.5, −0.5)", "distance_to_the_next_conduction_band_of_its_spin_eV": 0.02, "distance_to_the_conduction_bottom_of_the_other_spin_eV": 0.0, "hole_mass_mₑ": 23, "hole_masses_by_direction_mₑ": {"at 5° from b": 9.6, "at 14° from c": 41, "at 2° from the normal to the bc plane": "over 50"}, "hole_density_of_states_mass_mₑ": 8.4, "effective_density_of_valence_states_at_300_K_per_cm3": 6.1e+20, "valence_top_at": "zone-boundary point k = (0.5, 0, −0.5)", "distance_to_the_next_valence_band_of_its_spin_eV": 0.07, "distance_to_the_valence_top_of_the_other_spin_eV": 0.02}, "structure": {"cell": {"a": 6.922, "b": 9.531, "c": 12.252, "alpha": 99.93, "beta": 106.79, "gamma": 98.19}, "sites": [["N", "2i", 0.1374, 0.8346, 0.0145], ["N", "2i", 0.2554, -0.0002, 0.5899], ["N", "2i", 0.3316, 0.8829, 0.8917], ["H", "2i", 0.0433, 0.4972, 0.6049], ["H", "2i", 0.0611, 0.6903, 0.6341], ["H", "2i", 0.1366, 0.1935, 0.8613], ["H", "2i", 0.1619, 0.3809, 0.7498], ["H", "2i", 0.1337, 0.9749, 0.3589], ["H", "2i", 0.2336, 0.6122, 0.7327], ["H", "2i", 0.2279, 0.9348, 0.8475], ["H", "2i", 0.3165, 0.4435, 0.15], ["H", "2i", 0.3437, 0.5776, 0.419], ["H", "2i", 0.4457, 0.8573, 0.8597], ["H", "2i", 0.4662, 0.7538, 0.3133], ["H", "2i", 0.5178, 0.3704, 0.3632], ["Cu", "1a", 0, 0, 0], ["C", "2i", 0.0347, 0.2699, 0.8579], ["C", "2i", 0.0487, 0.3767, 0.7949], ["C", "2i", 0.0761, 0.5965, 0.6732], ["C", "2i", 0.0777, 0.521, 0.2072], ["C", "2i", 0.1087, 0.7371, 0.083], ["C", "2i", 0.2238, 0.5262, 0.1489], ["C", "2i", 0.2366, 0.1405, 0.2175], ["C", "2i", 0.2381, 0.6354, 0.0884], ["C", "2i", 0.2476, 0.0726, 0.4068], ["C", "2i", 0.2802, 0.8105, 0.9659], ["C", "2i", 0.318, 0.1706, 0.3482], ["C", "2i", 0.3279, 0.1031, 0.5279], ["C", "2i", 0.4657, 0.2958, 0.4111], ["C", "2i", 0.4741, 0.2275, 0.5924], ["C", "2i", 0.4576, 0.6754, 0.4675], ["O", "2i", 0.0658, 0.0489, 0.1703], ["O", "2i", 0.0686, 0.411, 0.2649], ["O", "2i", 0.1408, 0.8843, 0.5316], ["O", "2i", 0.3122, 0.0339, 0.6973], ["O", "2i", 0.3355, 0.2005, 0.1621], ["S", "2i", 0.4026, 0.6695, 0.0074]], "relaxed_in": "r²SCAN+rVV10", "starting_structure": "a measured one from the Crystallography Open Database"}, "ground_state": {"method": "r²SCAN+rVV10", "program": "dft", "energy_above_hull_meV_per_atom": 315, "magnetic_order": "ferromagnetic", "kind_of_order_is_decided_in_this_method": false}, "notes_on_the_results": {"notes": ["Electrons, whose edge lies at the zone-boundary point k = (0, 0.5, −0.5): 36.2 mₑ at 10° from a, 130 at 11° from [1−11] and 220 at 13° from [011], with a harmonic mean of 75. Their density-of-states mass, that of one band with both spins which would hold as many carriers as all their valleys do, is 14.5 mₑ. At the edge's own wavevector, the next band of its spin lies 0.11 eV higher. Among the states within 0.1 eV of the edge, that vertical distance falls to about 0.02 eV. The other spin's edge lies at about the same level.", "Holes, whose edge lies at the zone-boundary point k = (0.5, 0, −0.5): 9.60 mₑ at 5° from b, 40.7 at 14° from c and 310 at 2° from the normal to the bc plane, with a harmonic mean of 22.7. Their density-of-states mass, that of one band with both spins which would hold as many carriers as all their valleys do, is 8.39 mₑ. At the edge's own wavevector, the next band of its spin lies 0.20 eV lower. Among the states within 0.1 eV of the edge, that vertical distance falls to about 0.07 eV. The other spin's edge lies about 0.02 eV lower.", "The gap of these bands, 1.22 eV, is well under HSE06's, 2.12, but HSE06 can overstate the gaps of such compounds, so either may be the nearer.", "The remaining notes are on the crystal's structure and ground state.", "Its volume ends 5% smaller than in the measured structure from which it began. The calculation leaves out thermal and zero-point expansion.", "The magnetic order is undecided, since the lowest states are too close to rank with confidence."], "on_the_method": {"known_error": "We have no test on magnets or on crystals of molecules or on bands as narrow as its electrons' and holes', whose masses depend strongly on the functional, and whose real carriers often hop as small polarons."}}, "run_times": {"this_property": ["r²SCAN+rVV10 single point with band energies, 4 runs (73 atoms, 72 k-points, spin-polarised): from 80 s (bands at 37 k-points) to 5.0 min (bands at 320 k-points) on 16 vCPUs (AMD EPYC), summing to 13 min.", "BoltzTraP2, band interpolation and Boltzmann transport (73 atoms, 10 bands, 172 irreducible k-points): 3 s on 4 vCPUs (AMD EPYC).", "Together these used 3.6 vCPU-hours."]}}